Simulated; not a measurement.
{"formula": "CaIrAs", "space_group": "I4_1md", "property": "Mössbauer parameters", "of": {"nucleus": "193Ir"}, "method": {"name": "r²SCAN", "program": "dft", "known_error": "These runs use's own PAW data, which differ from the ground state's."}, "notes": ["Spin–orbit coupling is left out, which can move the gradients at and beside Ir. In our tests it moved some heavy elements' by next to nothing, and Bi's in Bi₂Se₃ by over half.", "Where the asymmetry is near 1, the signs and Vzz's axis say little."], "values": {"sites": {"Ir": {"isomer_shift_mm_per_s": 0.5, "quadrupole_splitting_mm_per_s": -3.48, "Vzz_1e21_V_per_m2": -20.4, "asymmetry": 0.82, "Vzz_axis": "at right angles to c"}}}, "structure": {"cell": {"a": 4.273, "c": 13.797}, "sites": [["Ca", "4a", 0, 0, 0], ["Ir", "4a", 0, 0, 0.4106], ["As", "4a", 0, 0, 0.5826]], "relaxed_in": "r²SCAN", "starting_structure": "a calculated one from the Alexandria database"}, "ground_state": {"method": "r²SCAN", "program": "dft", "energy_above_hull_meV_per_atom": 27, "magnetic_order": "none"}, "notes_on_the_results": {"notes": ["The parameters are for atoms at rest. Velocities are for the γ ray of 73 keV. The splitting has the sign of eQVzz, for the ground level's tabulated quadrupole moment Q of +751 mb (Stone, IAEA, INDC(NDS)-0833, 2021).", "By Löwdin's projections in the DFT code, Ir's d orbitals hold 8.22 electrons, and dxy + dx²−y² − (dxz + dyz)/2 − dz² is +0.19, with z along the axis of Vzz. These counts move charge from anions to cations, so they compare only between sites with like neighbours, and to about 0.03 electron. A positive imbalance makes Vzz more positive, but uneven p orbitals, which aren't counted, often outweigh it.", "The isomer shift is against Ir metal, from the density at the nucleus by a straight line that is fitted to the measured shifts of 7 sites. So few sites make the known error itself unsure, and five of them are complex ions, which we calculated in salts of our own choice."]}, "run_times": {"this_property": ["r²SCAN single point with electric field gradients (6 atoms, 3,200 k-points): 1.7 min on 4 vCPUs (Intel Xeon).", "r²SCAN single point with electric field gradients on a coarser k-mesh as a check (6 atoms, 1,728 k-points): 44 s on 4 vCPUs (Intel Xeon).", "r²SCAN single point (6 atoms, 800 k-points): 21 s on 4 vCPUs (AMD EPYC).", "Together these used 11 vCPU-minutes."]}}